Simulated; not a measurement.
{"formula": "ScHfAl", "space_group": "P6_3/mmc", "property": "relaxed structure and formation energy", "method": {"name": "r²SCAN", "program": "dft", "known_error": "On alloys and other crystals with few anions or none in our tests, it missed measured formation enthalpies by 0.05 eV per atom and volumes by 1.5% on average. Its competing phases and elements may have used any of our builds. Put on one zero, their energies agreed within 0.13 meV per atom in nine of ten, but about one magnetic run in fifty ended in another state."}, "notes": ["A learned potential took the relaxation's first steps, and DFT finished it. No distortion of lower symmetry was looked for, except any that an order of spins or orbitals brings, so the crystal may be unstable against one.", "The values with spin–orbit coupling rest on a further run, with no atom moved and the spins started along c. All the others leave it out.", "The hull is built from a list of measured and predicted phases of these elements, in the same method. Most of those were relaxed by a learned potential and then loosely by DFT, which in a few left the potential's cell as it was.", "In our tests the cohesive energies of 22 transition metals missed by 0.4 eV per atom on average, and a compound carries its elements' errors in proportion.", "The states at the Fermi level are averaged over about 0.1 eV.", "The formation energy is relative to hcp Sc (ferromagnetic in r²SCAN, unlike the real metal; the moments lower that metal by about 40 meV per Sc atom), hcp Hf and fcc Al.", "Our list of phases has no other structure of this formula, so none was compared."], "caution": "Some of these results are doubtful; see the notes after them.", "structure": {"cell": {"a": 4.84, "c": 6.024}, "sites": [["Sc", "2c", "1/3", "2/3", 0.25], ["Hf", "2a", 0, 0, 0], ["Al", "2d", "1/3", "2/3", 0.75]], "relaxed_in": "r²SCAN", "before_relaxation": {"source": "a calculated one from the Alexandria database", "space_group": "P6_3/mmc", "cell": {"a": 4.849, "c": 6.016}, "sites": [["Sc", "2c", "1/3", "2/3", 0.25], ["Hf", "2a", 0, 0, 0], ["Al", "2d", "1/3", "2/3", 0.75]]}}, "values": {"formation_energy_eV_per_atom": -0.303, "energy_above_hull_meV_per_atom": 60, "cohesive_energy_eV_per_atom": 4.96, "band_gap_eV": 0.0, "states_at_fermi_level_per_eV_per_atom": 0.88, "unenhanced_sommerfeld_coefficient_mJ_per_K2_per_mol_of_atoms": 2.06, "density_g_per_cm3": 6.8, "volume_Å3_per_atom": 20.37, "magnetic_order": "antiferromagnetic", "kind_of_order_is_decided_in_this_method": true, "net_moment_μB_per_formula_unit": 0.0, "formation_energy_with_spin_orbit_eV_per_atom": -0.302, "band_gap_with_spin_orbit_eV": 0.0, "states_at_fermi_level_with_spin_orbit_per_eV_per_atom": 0.9, "dimensions_of_bonding": 3, "is_polar": false, "nearest_neighbours_Å": {"Sc–Al": 2.79, "Hf–Hf": 3.01}, "neighbours": {"Sc": "5 Al (3 at 2.79 and 2 at 3.01 Å) and 6 Hf at 3.17 Å", "Hf": "2 Hf at 3.01 Å, 6 Sc at 3.17 Å and 6 Al at 3.17 Å", "Al": "5 Sc (3 at 2.79 and 2 at 3.01 Å) and 6 Hf at 3.17 Å"}, "lowest_mixture_of_other_formulas": [{"formula": "Hf4Al3", "space_group": "P6/mmm", "share_of_atoms": 0.52, "formation_energy_eV_per_atom": -0.446, "structure_is_from": "the Materials Project"}, {"formula": "Sc3Al", "space_group": "P6_3/mmc", "share_of_atoms": 0.441, "formation_energy_eV_per_atom": -0.295, "structure_is_from": "the Materials Project"}, {"formula": "ScHf15", "space_group": "P-6m2", "share_of_atoms": 0.038, "formation_energy_eV_per_atom": -0.004, "structure_is_by_analogy": true}], "energy_above_that_mixture_meV_per_atom": 60}, "notes_on_the_results": {"notes": ["Only some starts reach its moments, and DFT often gives such a metal moments that the real one lacks, so this one's may not be real."]}, "run_times": {"relaxation_and_ground_state": ["The learned potential PET-MAD, first guess at the structure, which DFT may not use (6 atoms): 13 s on 4 vCPUs (AMD EPYC).", "r²SCAN single point, 11 runs: from 4 s (6 atoms, 384 k-points, light settings) to 25 s (12 atoms, 192 k-points, spin-polarised, light settings) on 4 vCPUs (AMD EPYC), summing to 2.2 min.", "r²SCAN single point, 6 runs (12 atoms, spin-polarised): from 10 s to 36 s (both of those: 192 k-points, light settings) on 16 vCPUs, summing to 2.1 min.", "r²SCAN relaxation (6 atoms, 384 k-points, 5 steps): 12 s on 4 vCPUs (AMD EPYC).", "r²SCAN relaxation (12 atoms, 400 k-points, spin-polarised, 4 steps): 44 s on 16 vCPUs (AMD EPYC).", "r²SCAN single point with band energies (12 atoms, 400 k-points, bands at 176 k-points, spin-polarised): 29 s on 16 vCPUs (AMD EPYC).", "r²SCAN single point with density of states (12 atoms, 90 k-points, 720-point k-mesh for the density of states, spin-polarised): 18 s on 16 vCPUs (AMD EPYC).", "r²SCAN+SOC single point with density of states (12 atoms, 90 k-points, 720-point k-mesh for the density of states): 67 s on 16 vCPUs (AMD EPYC).", "Together these used 86 vCPU-minutes."]}}